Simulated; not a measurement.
{"formula": "KZnSb", "space_group": "P6_3/mmc", "property": "Bader charges", "method": {"name": "r²SCAN+rVV10, with Bader's analysis of the density", "program": "our DFT code", "known_error": "In our tests on over 100 crystals, our DFT code's and VASP's mean charges of an element differed by 0.01 e in the median, and by about 0.3 e at most, in perchlorates, where our DFT code's match a calculation with all the electrons."}, "notes": ["A Bader charge is not an oxidation state: in a salt it's usually smaller, and in an alloy it also counts how the atoms share the space.", "Our own script averages the atoms' charges, and gives any maximum of the density on a bond between two like atoms of a non-metal or metalloid to those atoms.", "The values leave out spin–orbit coupling.", "The remaining notes are on the crystal's structure and ground state.", "Without spin–orbit coupling, a narrow gap in r²SCAN+rVV10 of a compound of Sb, Te, Hg or Tl can be too wide as well as too narrow.", "With spin–orbit coupling a gap in r²SCAN+rVV10 is usually too narrow, so it needn't be nearer the real one than the gap without."], "values": {"mean_charges_e": {"K": 0.77, "Zn": 0.17, "Sb": -0.95}, "mean_basin_volumes_Å3": {"K": 22.6, "Zn": 22.9, "Sb": 45.8}}, "structure": {"cell": {"a": 4.507, "c": 10.37}, "sites": [["K", "2a", 0, 0, 0], ["Zn", "2c", "1/3", "2/3", 0.25], ["Sb", "2d", "1/3", "2/3", 0.75]], "relaxed_in": "r²SCAN+rVV10", "starting_structure": "a measured one from the Crystallography Open Database"}, "ground_state": {"method": "r²SCAN+rVV10", "program": "our DFT code", "energy_above_hull_meV_per_atom": 0, "magnetic_order": "none"}, "run_times": {"this_property": ["Our DFT code, r²SCAN+rVV10 single point with Bader charges (6 atoms, 256 k-points): 12 s on 4 vCPUs (AMD EPYC)."]}}